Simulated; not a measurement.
{"material": "amorphous La₂Hf₂O₇", "defect": "O vacancy", "method": "These results are calculated by density functional theory, in the hybrid HSE06 unless a key names another functional. The film is modelled by 6 periodic cells, with no surface, which were chosen from 8 for a low energy and a wide gap. First the learned potential PET-MAD-S 1.6 quenched them from the melt at about 80 K/ps, with springs to keep hot anions from pairing. r²SCAN then aged each by keeping whichever of over 100 local disturbances lowered it, and r²SCAN+rVV10 relaxed it to zero stress. Plain r²SCAN then relaxed its atoms once more. Each site is a random O atom of a cell. The film only relaxes about the defect, and isn't melted or annealed with it. The search can move the defect by a bond or more, and to another place at each charge. Our plane-wave PAW DFT code relaxed each charge at fixed volume and spin, first in r²SCAN (500 eV) from distorted starts and from the neighbouring charges' structures, and then in HSE06 (450 eV) from the best of those, at Γ. Spin–orbit coupling and zero-point motion are left out. Charged cells have Kumagai and Oba's correction, and vertical levels that of Gake et al., both in our own code, with the film's dielectric constants from perturbation theory in r²SCAN, at Γ in one to three of its cells.", "known_error": "In our tests, mostly on vacancies, H and main-group guests in oxides and nitrides, a site's thermodynamic level in HSE06 moved by 0.05 eV in VASP at the same structures (root mean square), by 0.2 in a cell four times as large, and by 0.2 with 60% more starts, which moved a mean of six sites by 0.1. Most hardly moved, and a few by 1 eV or more. Those starts moved HSE06's vertical levels by 0.4 eV, and formation energies in both HSE06 and r²SCAN by 0.2, apart from two sites in Si₃N₄. Where we compared them, HSE06's gaps of such cells lay from about 1.5 eV under measured ones (SiO₂ and AlN) to about 1 over (Nb₂O₅), so whether a level near an edge is in a real film's gap isn't settled.", "check_against_measurements": "In HSE06, eleven vertical levels in amorphous oxides were 0.9 eV from measured absorption, photoemission and detrapping energies (root mean square), which misses our bar of 0.6, though an absorption also has the attraction that these leave out. The error in a change was 1.2 eV, against 2.1 for predicting none. HSE06's thermodynamic levels in two silicate glasses failed against redox potentials in melts: under 80% of pairs were in order, and changes were worse than predicting none. A melt compensates each charge and these cells don't, and the errors follow the defect's charge, by about 1 eV for each unit.", "definitions": "A level is the Fermi level at which two relaxed charges are equal in energy, whatever barrier lies between them. A vertical level keeps the atoms of its first charge, and has no attraction between electron and hole. Each method's edges are its own highest filled and lowest empty levels of the same cell with nothing added. They can be tail states, and they and the film's own traps can lie on the miscoordinated atoms that a fast quench leaves. U is the level at which a charge gains an electron less that at which it loses one. It is given only at sites where every carrier is on or beside the defect, so its mean needn't be the difference of the mean levels. A carrier counts as spread if under about half of it lies in a sphere of 15 atoms' volume. So small a cell can't hold a shallow, hydrogen-like state. A state with no unpaired electron is spin-restricted. Each method has its own state of each charge, which is the lowest that it found, except that one with a spread carrier has to be 0.7 eV lower to count, and one with a carrier trapped elsewhere 0.5 eV. Charges that weren't tried can be lower, as the film itself can trap further carriers. A bond is any contact within 0.45 Å of the covalent radii's sum that no third atom bridges at over 80°. Formation energies have the Fermi level at the method's own valence edge, and exchange atoms with O₂ molecules. They leave out what the glass itself gained, where undoing the defect shows a gain. That as first relaxed is of the vacancy where it was made, with no search. An atom's spin or share is that in its Voronoi cell.", "charges_tried": ["+2", "+1", "0", "−1", "−2"], "site": "5 of 6", "place_angstrom": [4.22, 9.64, 5.16], "bonds_of_the_O_that_was_there_in_r2scan": "Hf at 1.99, La at 2.30, La at 2.31 Å", "the_host_cells_atoms_by_number_of_bonds_in_r2scan": {"Hf": {"5": 2, "6": 14, "7": 4}, "La": {"5": 2, "6": 7, "7": 5, "8": 5, "9": 1}, "O": {"3": 24, "4": 44, "5": 2}}, "structure_before_relaxing_made_from_the_r2scan_host": {"lattice_angstrom": [[11.899, -0.365, -0.231], [-0.368, 11.691, 0.046], [-0.236, 0.042, 11.936]], "positions_angstrom": {"Hf1": [4.36, 4.83, 10.42], "Hf2": [-0.36, 4.42, 7.81], "Hf3": [10.73, 1.44, 4.86], "Hf4": [8.72, 1.17, 11.61], "Hf5": [6.65, 6.74, 0.29], "Hf6": [11.74, 10.72, 6.38], "Hf7": [5.4, 2.03, 7.09], "Hf8": [2.79, 7.73, 11.57], "Hf9": [5.61, 8.45, 5.95], "Hf10": [6.0, 10.25, 0.56], "Hf11": [6.5, 5.55, 7.18], "Hf12": [2.76, 11.02, 0.64], "Hf13": [8.7, 8.66, 7.18], "Hf14": [7.12, 3.21, 9.58], "Hf15": [0.74, 11.74, 2.92], "Hf16": [0.23, 8.79, 0.29], "Hf17": [10.09, 6.16, 1.78], "Hf18": [4.62, 1.49, 10.52], "Hf19": [5.5, 7.94, 9.35], "Hf20": [1.85, 5.92, 2.36], "La21": [-0.14, 8.06, 8.84], "La22": [0.71, 4.79, 11.11], "La23": [3.4, 2.8, 1.83], "La24": [7.31, 3.71, 1.19], "La25": [11.99, 7.3, 4.8], "La26": [2.93, 6.33, 7.58], "La27": [9.12, 5.72, 10.31], "La28": [10.98, 2.93, 1.85], "La29": [7.02, 1.03, 3.57], "La30": [3.44, -0.05, 5.24], "La31": [1.87, 1.81, 8.21], "La32": [3.19, 10.28, 8.99], "La33": [7.8, 8.74, 3.3], "La34": [9.36, 0.71, 7.9], "La35": [5.45, 5.25, 4.05], "La36": [9.36, 4.45, 4.96], "La37": [8.66, 9.44, 10.55], "La38": [0.07, 0.48, 10.92], "La39": [1.88, 3.38, 5.0], "La40": [3.7, 8.69, 3.12], "O41": [1.29, 7.78, 7.06], "O42": [9.64, 0.12, 10.1], "O43": [6.62, 1.69, 10.95], "O44": [0.68, 1.42, 6.04], "O45": [7.0, 8.5, 1.05], "O46": [8.78, 3.09, 10.68], "O47": [7.85, 4.75, 8.45], "O48": [10.32, 2.72, 6.73], "O49": [5.09, 5.92, 8.73], "O50": [0.65, 10.6, 4.66], "O51": [2.71, 0.61, 10.42], "O52": [10.71, 8.88, 6.57], "O53": [8.85, 2.06, 4.51], "O54": [3.42, 2.11, 6.47], "O55": [6.28, 10.62, 2.55], "O56": [11.52, 3.2, 4.21], "O57": [5.49, 9.63, 10.47], "O58": [7.5, 9.18, 5.56], "O59": [4.84, 6.54, 6.11], "O60": [4.14, 9.15, 0.79], "O61": [2.59, 5.08, 9.62], "O62": [9.22, 4.46, 2.61], "O63": [2.23, 7.07, 4.05], "O64": [4.69, 6.82, 11.15], "O65": [7.81, 10.96, 0.09], "O66": [1.83, 11.06, 7.26], "O67": [-0.05, 6.1, 2.98], "O68": [11.06, 9.44, 10.42], "O69": [7.27, 1.94, 8.03], "O70": [8.5, 1.77, 1.54], "O71": [8.41, 5.88, 0.6], "O72": [2.38, 1.5, 3.67], "O73": [8.27, 10.13, 8.27], "O74": [9.85, 11.44, 5.93], "O75": [7.48, 5.72, 5.44], "O76": [6.91, 7.59, 7.59], "O77": [1.32, 3.99, 1.63], "O78": [6.42, 4.71, 10.98], "O79": [11.2, 5.35, 9.08], "O80": [2.66, 5.85, 12.44], "O81": [10.92, 1.37, 0.15], "O82": [5.02, 3.19, 9.2], "O83": [7.24, 7.44, 10.39], "O84": [5.66, 3.89, 6.37], "O85": [4.77, 9.0, 7.75], "O86": [11.01, 5.53, 6.2], "O87": [10.32, 7.76, 0.46], "O88": [5.79, 7.75, 3.93], "O89": [1.85, 9.72, 11.23], "O90": [11.32, 0.68, 3.07], "O91": [0.34, 10.52, 1.32], "O92": [1.78, 7.91, 1.48], "O93": [3.21, 4.65, 3.4], "O94": [5.77, 2.87, 2.82], "O95": [1.49, 4.3, 7.12], "O96": [9.46, 7.66, 8.78], "O97": [2.02, 0.97, 1.05], "O98": [0.25, 3.07, 9.37], "O99": [-0.05, 0.22, 8.43], "O100": [5.94, 5.64, 1.81], "O101": [0.79, 7.34, 10.96], "O102": [4.95, 0.15, 0.26], "O103": [3.96, 3.14, 11.55], "O104": [9.7, 7.32, 3.42], "O105": [10.92, 4.94, 0.22], "O106": [3.21, 7.97, 9.54], "O107": [2.75, 10.79, 2.68], "O108": [4.66, 0.71, 8.61], "O109": [5.71, 0.85, 5.55]}}, "gap_in_hse06_ev": 5.45, "gap_in_r2scan_ev": 4.37, "levels": [{"charges": "+2/+1", "above_valence_edge_in_hse06_ev": 3.96, "below_conduction_edge_in_hse06_ev": 1.49, "above_valence_edge_in_r2scan_ev": 3.24}, {"charges": "+1/0", "above_valence_edge_in_hse06_ev": 4.24, "below_conduction_edge_in_hse06_ev": 1.21, "above_valence_edge_in_r2scan_ev": 3.49}, {"charges": "0/−1", "above_valence_edge_in_hse06_ev": 4.88, "below_conduction_edge_in_hse06_ev": 0.57, "above_valence_edge_in_r2scan_ev": 4.11}, {"charges": "−1/−2", "above_valence_edge_in_hse06_ev": 5.31, "below_conduction_edge_in_hse06_ev": 0.14, "above_valence_edge_in_r2scan_ev": 4.45}], "vertical_levels": [{"from_charge": "+1", "to_charge": "+2", "above_valence_edge_in_hse06_ev": 2.7, "below_conduction_edge_in_hse06_ev": 2.75}, {"from_charge": "+1", "to_charge": "0", "above_valence_edge_in_hse06_ev": 4.98, "below_conduction_edge_in_hse06_ev": 0.47}, {"from_charge": "0", "to_charge": "+1", "above_valence_edge_in_hse06_ev": 3.37, "below_conduction_edge_in_hse06_ev": 2.08}, {"from_charge": "−1", "to_charge": "0", "above_valence_edge_in_hse06_ev": 3.7, "below_conduction_edge_in_hse06_ev": 1.75}, {"from_charge": "−2", "to_charge": "−1", "above_valence_edge_in_hse06_ev": 4.67, "below_conduction_edge_in_hse06_ev": 0.78}], "u_by_charge_in_hse06_ev": {"+1": 0.28, "0": 0.63, "−1": 0.43}, "neutral_formation_energy_as_first_relaxed_in_hse06_ev": 6.66, "neutral_formation_energy_as_first_relaxed_in_r2scan_ev": 6.87, "states_in_hse06": [{"charge": "+2", "unpaired_electrons": 0, "lowest_of_the_charges_tried_at_fermi_levels": "below 3.96 eV", "formation_energy_in_hse06_ev": -1.91, "formation_energy_in_r2scan_ev": -0.32, "correction_included_in_hse06_ev": 0.18, "O_atoms_that_moved_over_1.2_angstrom_and_may_have_moved_the_defect": 1, "unpaired_electrons_tried_in_either_method": [0], "starts": {"HSE06": 1, "r²SCAN": 16}, "largest_force_ev_per_angstrom": 0.014, "relaxed_positions_of_atoms_that_moved_over_0.15_angstrom": {"Hf9": [5.74, 8.33, 5.73], "Hf11": [6.55, 5.66, 7.3], "Hf13": [8.71, 8.43, 7.01], "Hf19": [5.51, 7.93, 9.54], "La32": [3.09, 10.4, 9.08], "La33": [7.9, 8.88, 3.19], "La34": [9.24, 0.59, 7.8], "La35": [5.33, 5.14, 4.03], "La37": [8.66, 9.47, 10.36], "O45": [6.86, 8.49, 1.11], "O46": [8.7, 3.14, 10.88], "O47": [7.81, 4.81, 8.62], "O54": [3.52, 2.27, 6.43], "O57": [5.47, 9.74, 10.35], "O61": [2.58, 5.24, 9.65], "O73": [8.35, 10.02, 8.12], "O75": [7.95, 6.49, 6.14], "O76": [6.43, 7.98, 7.71], "O78": [6.33, 4.7, 11.11], "O84": [6.13, 3.97, 6.28], "O85": [4.25, 9.53, 5.38], "O106": [3.41, 8.1, 9.35]}}, {"charge": "+1", "unpaired_electrons": 1, "carriers": "on or beside the defect", "lowest_of_the_charges_tried_at_fermi_levels": "above 3.96 eV and below 4.24 eV", "formation_energy_in_hse06_ev": 2.05, "formation_energy_in_r2scan_ev": 2.92, "correction_included_in_hse06_ev": 0.0, "O_atoms_that_moved_over_1.2_angstrom_and_may_have_moved_the_defect": 2, "atoms_with_most_spin": [{"atom": "Hf8", "spin": 0.26, "from_where_the_vacancy_was_made_angstrom": 5.9, "bonds": "O at 2.07, O at 2.12, O at 2.12, O at 2.15, O at 2.15, O at 2.19 Å"}, {"atom": "La32", "spin": 0.13, "from_where_the_vacancy_was_made_angstrom": 4.0, "bonds": "O at 2.34, O at 2.37, O at 2.44, O at 2.58, O at 2.59, O at 2.60 Å"}, {"atom": "Hf19", "spin": 0.12, "from_where_the_vacancy_was_made_angstrom": 4.8, "bonds": "O at 2.01, O at 2.06, O at 2.09, O at 2.10, O at 2.15, O at 2.19 Å"}], "unpaired_electrons_tried_in_either_method": [1], "starts": {"HSE06": 1, "r²SCAN": 28}, "largest_force_ev_per_angstrom": 0.022, "relaxed_positions_of_atoms_that_moved_over_0.15_angstrom": {"Hf11": [6.64, 5.62, 7.25], "Hf13": [8.7, 8.38, 7.05], "La34": [9.26, 0.56, 7.78], "La37": [8.71, 9.44, 10.38], "La38": [0.01, 0.58, 10.82], "O45": [6.84, 8.47, 1.12], "O46": [8.67, 3.13, 10.89], "O47": [7.83, 4.77, 8.64], "O54": [3.52, 2.25, 6.42], "O57": [5.3, 9.66, 10.37], "O59": [4.98, 6.42, 6.11], "O61": [2.58, 5.39, 9.66], "O73": [8.38, 9.98, 8.14], "O75": [8.09, 6.27, 6.04], "O76": [6.77, 7.73, 7.72], "O78": [6.29, 4.71, 11.1], "O84": [6.12, 3.92, 6.25], "O85": [4.23, 9.68, 5.22], "O98": [0.39, 3.03, 9.44], "O103": [3.75, 3.13, 11.42], "O106": [4.39, 8.62, 7.8]}}, {"charge": "0", "unpaired_electrons": 0, "carriers": "on or beside the defect", "lowest_of_the_charges_tried_at_fermi_levels": "above 4.24 eV and below 4.88 eV", "formation_energy_in_hse06_ev": 6.29, "formation_energy_in_r2scan_ev": 6.41, "O_atoms_that_moved_over_1.2_angstrom_and_may_have_moved_the_defect": 2, "other_minima": [{"uncorrected_energy_over_this_in_hse06_ev": 0.37, "unpaired_electrons": 0}, {"uncorrected_energy_over_this_in_hse06_ev": 0.46, "unpaired_electrons": 2}], "unpaired_electrons_tried_in_either_method": [0, 2], "starts": {"HSE06": 3, "r²SCAN": 47}, "largest_force_ev_per_angstrom": 0.033, "relaxed_positions_of_atoms_that_moved_over_0.15_angstrom": {"Hf11": [6.63, 5.63, 7.27], "Hf13": [8.7, 8.36, 7.04], "La34": [9.27, 0.55, 7.78], "La37": [8.68, 9.43, 10.37], "O45": [6.82, 8.47, 1.13], "O46": [8.69, 3.12, 10.89], "O47": [7.84, 4.77, 8.63], "O54": [3.52, 2.25, 6.42], "O59": [4.98, 6.44, 6.13], "O61": [2.58, 5.28, 9.66], "O73": [8.39, 9.97, 8.13], "O75": [8.1, 6.27, 6.05], "O76": [6.77, 7.72, 7.73], "O78": [6.33, 4.68, 11.11], "O84": [6.11, 3.93, 6.25], "O85": [4.24, 9.68, 5.16], "O86": [11.14, 5.45, 6.21], "O103": [3.81, 3.11, 11.45], "O106": [4.46, 8.74, 7.75]}}, {"charge": "−1", "unpaired_electrons": 1, "carriers": "on or beside the defect", "lowest_of_the_charges_tried_at_fermi_levels": "above 4.88 eV and below 5.31 eV", "formation_energy_in_hse06_ev": 11.17, "formation_energy_in_r2scan_ev": 10.52, "correction_included_in_hse06_ev": 0.1, "O_atoms_that_moved_over_1.2_angstrom_and_may_have_moved_the_defect": 3, "atoms_with_most_spin": [{"atom": "La35", "spin": 0.3, "from_where_the_vacancy_was_made_angstrom": 4.6, "bonds": "O at 2.32, O at 2.37, O at 2.46, O at 2.47, O at 2.66, O at 2.98 Å"}, {"atom": "La36", "spin": 0.19, "from_where_the_vacancy_was_made_angstrom": 7.3, "bonds": "O at 2.34, O at 2.36, O at 2.47, O at 2.58, O at 2.66, O at 2.71 Å"}, {"atom": "La24", "spin": 0.11, "from_where_the_vacancy_was_made_angstrom": 7.4, "bonds": "O at 2.32, O at 2.40, O at 2.45, O at 2.46, O at 2.47, O at 2.48, O at 3.04 Å"}], "other_minima": [{"uncorrected_energy_over_this_in_hse06_ev": -0.11, "unpaired_electrons": 1, "carriers": "some trapped elsewhere in the film"}], "unpaired_electrons_tried_in_either_method": [1], "starts": {"HSE06": 2, "r²SCAN": 50}, "largest_force_ev_per_angstrom": 0.033, "relaxed_positions_of_atoms_that_moved_over_0.15_angstrom": {"Hf11": [6.63, 5.69, 7.34], "Hf13": [8.68, 8.33, 7.08], "La24": [7.37, 3.77, 1.41], "La34": [9.22, 0.53, 7.8], "O45": [6.88, 8.47, 1.15], "O46": [8.73, 3.11, 10.86], "O47": [7.85, 4.78, 8.65], "O54": [3.48, 2.26, 6.45], "O62": [9.38, 4.44, 2.65], "O73": [8.3, 9.95, 8.17], "O75": [8.11, 6.4, 6.2], "O76": [4.77, 9.03, 7.78], "O78": [6.36, 4.66, 11.15], "O84": [5.99, 4.01, 6.32], "O85": [4.21, 9.68, 5.16], "O94": [5.65, 2.69, 2.69]}}, {"charge": "−2", "unpaired_electrons": 0, "carriers": "on or beside the defect", "lowest_of_the_charges_tried_at_fermi_levels": "above 5.31 eV", "formation_energy_in_hse06_ev": 16.48, "formation_energy_in_r2scan_ev": 14.98, "correction_included_in_hse06_ev": 0.34, "O_atoms_that_moved_over_1.2_angstrom_and_may_have_moved_the_defect": 3, "unpaired_electrons_tried_in_either_method": [0], "starts": {"HSE06": 1, "r²SCAN": 44}, "largest_force_ev_per_angstrom": 0.029, "relaxed_positions_of_atoms_that_moved_over_0.15_angstrom": {"Hf7": [5.46, 2.18, 7.09], "Hf11": [6.64, 5.71, 7.36], "Hf13": [8.69, 8.35, 7.1], "La24": [7.37, 3.81, 1.55], "La33": [7.78, 8.56, 3.34], "La34": [9.22, 0.55, 7.82], "La35": [5.32, 5.33, 4.13], "O45": [6.86, 8.46, 1.16], "O47": [7.85, 4.8, 8.67], "O54": [3.49, 2.26, 6.45], "O59": [4.98, 6.58, 6.24], "O62": [9.46, 4.4, 2.64], "O71": [8.39, 5.9, 0.76], "O73": [8.29, 9.98, 8.18], "O75": [8.15, 6.42, 6.26], "O76": [4.8, 9.07, 7.8], "O78": [6.36, 4.66, 11.17], "O84": [5.99, 4.04, 6.34], "O85": [4.2, 9.7, 5.18], "O94": [5.65, 2.6, 2.7], "O100": [5.66, 5.62, 1.78]}}]}